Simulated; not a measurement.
{"series": "the core lines of orthorhombic Hf₀.₅Zr₀.₅O₂(100) on amorphous Al₂O₃ and of stacks of the same bonding, by the share of Zr among Hf and Zr", "what_changes": "the share of Zr among Hf and Zr", "about": "These values are gathered from the members' own records, and the series may have further members that aren't given here. A pair of members is compared in the methods that have both. The methods disagree on it if two put it in opposite orders, each by more than any stated margin, and it's otherwise too close to tell if one is within that margin. Signs are counted likewise. A percentage is null where the mean size is within the margin. Agreement between methods doesn't show that they're right.", "quantities": [{"quantity": "the mean Hf 4f binding energy from the valence edge of the first layer, less that of gaseous HfF₄ from the vacuum, in eV, in layer 1", "methods_and_checks": [{"for": ["0% (orthorhombic HfO₂, in a stack of orthorhombic HfO₂(100) on amorphous Al₂O₃)"], "about": "XPS binding energies by ΔSCF in VASP 6.6.1, with plane waves to 420 eV and PAW potentials, in the screened hybrid HSE06, the meta-GGA r²SCAN and the GGA PBEsol, each self-consistent. A binding energy is the total energy with one core electron taken from one atom, less the ground state's, with the atoms held. The valence electrons relax about the hole. The hole is spherical and has no spin, and the other core electrons are frozen, so there are no multiplets, spin–orbit splittings, satellites or widths. The structures were relaxed beforehand in our DFT code's HSE06. The runs have the one k-point (¼, ¼, ¼). The electron leaves the cell, and the hole's periodic images are removed by this study's own solution of Komsa and Pasquarello's model, with the layers' calculated optical permittivities. That leaves a lone hole at its nearest interface, with the thick layer on each side going on for ever, and with any layer of under 8.5 Å between them as it is. No layer has free carriers. Each binding energy is calculated as a difference from the same line in a gas. A shift uses no measured value. The valence edge of orthorhombic HfO₂ is its bulk's, at the layer's middle in the clean stack, in each functional's own bands, and a crystal's includes spin–orbit coupling. Its distance from this cell's last filled level is our DFT code's, with r²SCAN's for PBEsol. A measurement from the Fermi level is higher by that level's height over the edge. Against measurements, this study's HSE06 values (r²SCAN's at metals) were off on average by 0.32 eV (28.4%) in 55 shifts of atoms at interfaces or defects (with the right sign in 50 of the 51 of 0.3 eV or more), 0.33 eV (12.1%) in 16 shifts between layers (with the right sign in 16 of the 16 of 0.3 eV or more) and 0.42 eV (42% of a typical shift of 1 eV) in 38 lines counted from another element's or from a metal's Fermi level. Our marks are 25% with nine right signs in ten for each of the first two groups, and 0.5 eV for the third. By those, the first misses. Without GeO₂'s values, whose miss led us to change Ge's PAW file, the first group was 0.29 eV (26.6%) off, and the first misses. 49 more measured values have no calculated one. A measured peak's assignment to a bonding is itself often inferred, and some were measured on another shell, as Ga's and Ge's 3d. As a test of the frozen core, HSE06's shifts between gas molecules were set against all-electron ΔSCF in PySCF: Hf 4f was, on average over 3 shifts, 0.29 eV (21%) too large. Each value is a layer's mean, in one small model, and atoms of one bonding differ by a few tenths of an eV in a glass. The core is frozen but for the hole."}, {"for": ["50% (orthorhombic Hf₀.₅Zr₀.₅O₂, in a stack of orthorhombic Hf₀.₅Zr₀.₅O₂(100) on amorphous Al₂O₃)"], "about": "XPS binding energies by ΔSCF in VASP 6.6.1, with plane waves to 420 eV and PAW potentials, in the screened hybrid HSE06, the meta-GGA r²SCAN and the GGA PBEsol, each self-consistent. A binding energy is the total energy with one core electron taken from one atom, less the ground state's, with the atoms held. The valence electrons relax about the hole. The hole is spherical and has no spin, and the other core electrons are frozen, so there are no multiplets, spin–orbit splittings, satellites or widths. The structures were relaxed beforehand in our DFT code's HSE06. The runs have the one k-point (¼, ¼, ¼). The electron leaves the cell, and the hole's periodic images are removed by this study's own solution of Komsa and Pasquarello's model, with the layers' calculated optical permittivities. That leaves a lone hole at its nearest interface, with the thick layer on each side going on for ever, and with any layer of under 8.5 Å between them as it is. No layer has free carriers. Each binding energy is calculated as a difference from the same line in a gas. A shift uses no measured value. The valence edge of orthorhombic Hf₀.₅Zr₀.₅O₂ is its bulk's, at the layer's middle in the clean stack, in each functional's own bands, and a crystal's includes spin–orbit coupling. Its distance from this cell's last filled level is our DFT code's, with r²SCAN's for PBEsol. A measurement from the Fermi level is higher by that level's height over the edge. Against measurements, this study's HSE06 values (r²SCAN's at metals) were off on average by 0.32 eV (28.4%) in 55 shifts of atoms at interfaces or defects (with the right sign in 50 of the 51 of 0.3 eV or more), 0.33 eV (12.1%) in 16 shifts between layers (with the right sign in 16 of the 16 of 0.3 eV or more) and 0.42 eV (42% of a typical shift of 1 eV) in 38 lines counted from another element's or from a metal's Fermi level. Our marks are 25% with nine right signs in ten for each of the first two groups, and 0.5 eV for the third. By those, the first misses. Without GeO₂'s values, whose miss led us to change Ge's PAW file, the first group was 0.29 eV (26.6%) off, and the first misses. 49 more measured values have no calculated one. A measured peak's assignment to a bonding is itself often inferred, and some were measured on another shell, as Ga's and Ge's 3d. As a test of the frozen core, HSE06's shifts between gas molecules were set against all-electron ΔSCF in PySCF: Hf 4f was, on average over 3 shifts, 0.29 eV (21%) too large. Each value is a layer's mean, in one small model, and atoms of one bonding differ by a few tenths of an eV in a glass. The core is frozen but for the hole."}], "members": [{"member": "0% (orthorhombic HfO₂, in a stack of orthorhombic HfO₂(100) on amorphous Al₂O₃)", "note": "In our DFT code's HSE06 its barrier for electrons from orthorhombic HfO₂ into amorphous Al₂O₃, as a mean over its interfaces, is 0.45 eV (164%) under the difference of their measured barriers on Si, and has the opposite sign, so which side's band edge is the higher is probably wrong here.", "HSE06": -11.66, "r²SCAN": -10.82, "PBEsol": -10.54}, {"member": "50% (orthorhombic Hf₀.₅Zr₀.₅O₂, in a stack of orthorhombic Hf₀.₅Zr₀.₅O₂(100) on amorphous Al₂O₃)", "HSE06": -11.64, "r²SCAN": -10.84, "PBEsol": -10.56}], "agreement": {"margin": 0.1, "all methods": {"on_each_member's_sign": {"agree": 2, "disagree": 0}, "on_each_pair's_order": {"agree": 0, "disagree": 0, "too_close_to_tell": 1}}, "r²SCAN against HSE06": {"on_each_member's_sign": {"agree": 2, "disagree": 0}, "on_each_pair's_order": {"agree": 0, "disagree": 0, "too_close_to_tell": 1}, "mean_difference": 0.82, "mean_absolute_difference_as_percent_of_the_mean_size": 7.0, "mean_absolute_difference_in_changes_between_members_as_percent_of_their_mean_size": null}, "PBEsol against HSE06": {"on_each_member's_sign": {"agree": 2, "disagree": 0}, "on_each_pair's_order": {"agree": 0, "disagree": 0, "too_close_to_tell": 1}, "mean_difference": 1.1, "mean_absolute_difference_as_percent_of_the_mean_size": 9.4, "mean_absolute_difference_in_changes_between_members_as_percent_of_their_mean_size": null}}}, {"quantity": "the mean O 1s binding energy from the valence edge of the first layer, in eV, in layer 1", "methods_and_checks": [{"for": ["0% (orthorhombic HfO₂, in a stack of orthorhombic HfO₂(100) on amorphous Al₂O₃)"], "about": "XPS binding energies by ΔSCF in VASP 6.6.1, with plane waves to 420 eV and PAW potentials, in the screened hybrid HSE06, the meta-GGA r²SCAN and the GGA PBEsol, each self-consistent. A binding energy is the total energy with one core electron taken from one atom, less the ground state's, with the atoms held. The valence electrons relax about the hole. The hole is spherical and has no spin, and the other core electrons are frozen, so there are no multiplets, spin–orbit splittings, satellites or widths. The structures were relaxed beforehand in our DFT code's HSE06. The runs have the one k-point (¼, ¼, ¼). The electron leaves the cell, and the hole's periodic images are removed by this study's own solution of Komsa and Pasquarello's model, with the layers' calculated optical permittivities. That leaves a lone hole at its nearest interface, with the thick layer on each side going on for ever, and with any layer of under 8.5 Å between them as it is. No layer has free carriers. Each binding energy is calculated as a difference from the same line in a gas, and put on an absolute scale by the measured O 1s at 539.9 eV in H₂O (as given in Huang, J. Chem. Theory Comput., 20, 7990, 2024). A shift uses no measured value. The valence edge of orthorhombic HfO₂ is its bulk's, at the layer's middle in the clean stack, in each functional's own bands, and a crystal's includes spin–orbit coupling. Its distance from this cell's last filled level is our DFT code's, with r²SCAN's for PBEsol. A measurement from the Fermi level is higher by that level's height over the edge. Against measurements, this study's HSE06 values (r²SCAN's at metals) were off on average by 0.32 eV (28.4%) in 55 shifts of atoms at interfaces or defects (with the right sign in 50 of the 51 of 0.3 eV or more), 0.33 eV (12.1%) in 16 shifts between layers (with the right sign in 16 of the 16 of 0.3 eV or more) and 0.42 eV (42% of a typical shift of 1 eV) in 38 lines counted from another element's or from a metal's Fermi level. Our marks are 25% with nine right signs in ten for each of the first two groups, and 0.5 eV for the third. By those, the first misses. Without GeO₂'s values, whose miss led us to change Ge's PAW file, the first group was 0.29 eV (26.6%) off, and the first misses. 49 more measured values have no calculated one. A measured peak's assignment to a bonding is itself often inferred, and some were measured on another shell, as Ga's and Ge's 3d. Of the shifts in the first two groups, O's 12 were 0.50 eV (32.1%) off. As a test of the frozen core, HSE06's shifts between gas molecules were set against all-electron ΔSCF in PySCF: O 1s was, on average over 15 shifts, 0.02 eV (1%) off. Each value is a layer's mean, in one small model, and atoms of one bonding differ by a few tenths of an eV in a glass. The core is frozen but for the hole."}, {"for": ["50% (orthorhombic Hf₀.₅Zr₀.₅O₂, in a stack of orthorhombic Hf₀.₅Zr₀.₅O₂(100) on amorphous Al₂O₃)"], "about": "XPS binding energies by ΔSCF in VASP 6.6.1, with plane waves to 420 eV and PAW potentials, in the screened hybrid HSE06, the meta-GGA r²SCAN and the GGA PBEsol, each self-consistent. A binding energy is the total energy with one core electron taken from one atom, less the ground state's, with the atoms held. The valence electrons relax about the hole. The hole is spherical and has no spin, and the other core electrons are frozen, so there are no multiplets, spin–orbit splittings, satellites or widths. The structures were relaxed beforehand in our DFT code's HSE06. The runs have the one k-point (¼, ¼, ¼). The electron leaves the cell, and the hole's periodic images are removed by this study's own solution of Komsa and Pasquarello's model, with the layers' calculated optical permittivities. That leaves a lone hole at its nearest interface, with the thick layer on each side going on for ever, and with any layer of under 8.5 Å between them as it is. No layer has free carriers. Each binding energy is calculated as a difference from the same line in a gas, and put on an absolute scale by the measured O 1s at 539.9 eV in H₂O (as given in Huang, J. Chem. Theory Comput., 20, 7990, 2024). A shift uses no measured value. The valence edge of orthorhombic Hf₀.₅Zr₀.₅O₂ is its bulk's, at the layer's middle in the clean stack, in each functional's own bands, and a crystal's includes spin–orbit coupling. Its distance from this cell's last filled level is our DFT code's, with r²SCAN's for PBEsol. A measurement from the Fermi level is higher by that level's height over the edge. Against measurements, this study's HSE06 values (r²SCAN's at metals) were off on average by 0.32 eV (28.4%) in 55 shifts of atoms at interfaces or defects (with the right sign in 50 of the 51 of 0.3 eV or more), 0.33 eV (12.1%) in 16 shifts between layers (with the right sign in 16 of the 16 of 0.3 eV or more) and 0.42 eV (42% of a typical shift of 1 eV) in 38 lines counted from another element's or from a metal's Fermi level. Our marks are 25% with nine right signs in ten for each of the first two groups, and 0.5 eV for the third. By those, the first misses. Without GeO₂'s values, whose miss led us to change Ge's PAW file, the first group was 0.29 eV (26.6%) off, and the first misses. 49 more measured values have no calculated one. A measured peak's assignment to a bonding is itself often inferred, and some were measured on another shell, as Ga's and Ge's 3d. Of the shifts in the first two groups, O's 12 were 0.50 eV (32.1%) off. As a test of the frozen core, HSE06's shifts between gas molecules were set against all-electron ΔSCF in PySCF: O 1s was, on average over 15 shifts, 0.02 eV (1%) off. Each value is a layer's mean, in one small model, and atoms of one bonding differ by a few tenths of an eV in a glass. The core is frozen but for the hole."}], "members": [{"member": "0% (orthorhombic HfO₂, in a stack of orthorhombic HfO₂(100) on amorphous Al₂O₃)", "note": "In our DFT code's HSE06 its barrier for electrons from orthorhombic HfO₂ into amorphous Al₂O₃, as a mean over its interfaces, is 0.45 eV (164%) under the difference of their measured barriers on Si, and has the opposite sign, so which side's band edge is the higher is probably wrong here.", "HSE06": 527.32, "r²SCAN": 528.09, "PBEsol": 528.5}, {"member": "50% (orthorhombic Hf₀.₅Zr₀.₅O₂, in a stack of orthorhombic Hf₀.₅Zr₀.₅O₂(100) on amorphous Al₂O₃)", "HSE06": 527.25, "r²SCAN": 527.98, "PBEsol": 528.4}], "agreement": {"margin": 0.1, "all methods": {"on_each_member's_sign": {"agree": 2, "disagree": 0}, "on_each_pair's_order": {"agree": 0, "disagree": 0, "too_close_to_tell": 1}}, "r²SCAN against HSE06": {"on_each_member's_sign": {"agree": 2, "disagree": 0}, "on_each_pair's_order": {"agree": 0, "disagree": 0, "too_close_to_tell": 1}, "mean_difference": 0.75, "mean_absolute_difference_as_percent_of_the_mean_size": 0.1, "mean_absolute_difference_in_changes_between_members_as_percent_of_their_mean_size": null}, "PBEsol against HSE06": {"on_each_member's_sign": {"agree": 2, "disagree": 0}, "on_each_pair's_order": {"agree": 0, "disagree": 0, "too_close_to_tell": 1}, "mean_difference": 1.16, "mean_absolute_difference_as_percent_of_the_mean_size": 0.2, "mean_absolute_difference_in_changes_between_members_as_percent_of_their_mean_size": null}}}]}